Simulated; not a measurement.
{"formula": "Ba2Pd6InBi", "space_group": "C2/m", "property": "Bader charges", "method": {"name": "r²SCAN, with Bader's analysis of the density", "program": "our DFT code", "known_error": "In our tests on over 100 crystals, our DFT code's and VASP's mean charges of an element differed by 0.01 e in the median, and by about 0.3 e at most, in perchlorates, where our DFT code's match a calculation with all the electrons."}, "notes": ["Sites are numbered by element in the order of the structure's list, and are given only where an element's atoms differ by 0.05 e or more.", "A Bader charge is not an oxidation state: in a salt it's usually smaller, and in an alloy it also counts how the atoms share the space.", "Our own script averages the atoms' charges, and gives any maximum of the density on a bond between two like atoms of a non-metal or metalloid to those atoms.", "Electrons between the atoms, as in an electride, count as an atom's unless the density has a maximum there.", "The values leave out spin–orbit coupling."], "structure": {"cell": {"a": 13.02, "b": 5.723, "c": 9.044, "beta": 133.28}, "sites": [["Ba", "4i", 0.2537, 0, 0.7123], ["Pd", "4i", 0.2468, 0, 0.0958], ["Pd", "8j", 0.0231, 0.2437, 0.7729], ["In", "2a", 0, 0, 0], ["Bi", "2d", 0, 0.5, 0.5]], "relaxed_in": "r²SCAN", "starting_structure": "a calculated one from the Alexandria database"}, "values": {"mean_charges_e": {"Ba": 1.35, "Pd": -0.51, "In": 0.41, "Bi": -0.02}, "charges_of_unlike_sites_e": {"Pd1": -0.43, "Pd2": -0.55}, "mean_basin_volumes_Å3": {"Ba": 28.0, "Pd": 23.2, "In": 21.6, "Bi": 28.4}}, "ground_state": {"method": "r²SCAN", "program": "our DFT code", "energy_above_hull_meV_per_atom": 93, "magnetic_order": "none"}, "run_times": {"this_property": ["Our DFT code, r²SCAN single point with Bader charges (10 atoms, 360 k-points): 27 s on 16 vCPUs (Intel Xeon)."]}}